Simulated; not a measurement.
{"material": "amorphous Si₈₅Mg₁₅ oxynitride with 9% N", "family": "silicate glasses and oxynitrides", "design": {"base": "Si", "second": "Mg", "second_percent": 15, "third": null, "third_percent": 0, "fourth": null, "fourth_percent": 0, "nitrogen": 9}, "nominal_atomic_percent": {"Mg": 5.41, "N": 5.75, "O": 58.15, "Si": 30.68}, "method": "One cell of this glass, which learned potentials quenched from the melt and DFT then relaxed. One cell's values scatter about the glass's. Springs kept the hot anions from pairing. So fast a quench leaves more disorder than a real glass has, and the composition may really crystallise or unmix. VASP then calculated the cells in r²SCAN+rVV10 at one k-point, without spin. A cell counts as relaxed if no force is over 0.15 eV/Å. A learned potential proposes how the ions follow a strain or a field, and directions in which it slides are pinned. That can leave one cell's modulus a fifth too high. The moduli are Voigt's averages, an upper bound. Neighbours are counted within 1.32 times the cation's usual distance to its three nearest anions, and their means are over the cations. The mean bond length averages each kind of bond's median. The formation energy is from the elements' crystals and molecules, whose runs had their own cutoff and k-meshes, with no correction. The electrons' responses are plain r²SCAN's. The spectrum is of independent electrons on a finer mesh, with the empty bands raised by HSE06's shift. Tauc's line is fitted where α is 30,000 to 200,000 per cm, and no gap is given where it ends well below the cells' lowest transitions. The index is at 633 nm, from ε∞ in a finite field, with that spectrum's dispersion.", "check_against_measurements": {"summary": "Against measurements on dense films and bulk glasses of oxides and oxynitrides, this method's mean error, and its root-mean-square error in a change, were: density 1% low and 5% (45 cases); Young's modulus 18% low and 21% (29 cases); index 1% high and 3% (34 cases); dielectric constant κ 3% low and 37% (76 cases); Tauc gap 13% low and 23% (31 cases, and 1 with no value). Over amorphous materials of all sorts, they were 1% high and 2% for 50 bond lengths, and 1% high and 13% for 53 coordination numbers. No formation energy or thermal conductivity was compared.", "properties": {"density": {"bar": "met", "least_change_taken_as_resolved": "12%"}, "Young's modulus": {"bar": "missed, with an error in a change of 21% (23% among films), against a bar of 11% and 64% for predicting no change", "least_change_taken_as_resolved": "26%"}, "refractive index": {"bar": "missed, with an error in a change of 4.1% among films, against a bar of 3.5% and 19% for predicting no change", "least_change_taken_as_resolved": "7%"}, "dielectric constant κ": {"bar": "missed, with an error in a change of 37% (45% among films), against a bar of 15% and 90% for predicting no change", "least_change_taken_as_resolved": "57%"}, "Tauc gap": {"bar": "missed, with an error in a change of 23%, against a bar of 9% and 39% for predicting no change", "least_change_taken_as_resolved": "26%"}, "mean bond length": {"bar": "missed, with an error in a change of 2.7% among films, against a bar of 2% and 22% for predicting no change", "least_change_taken_as_resolved": "4%"}, "mean coordination number": {"bar": "missed, with an error in a change of 13% (15% among films), against a bar of 10% and 69% for predicting no change", "least_change_taken_as_resolved": "17%"}}}, "atoms_in_the_cell": {"Mg": 6, "N": 6, "O": 59, "Si": 31}, "density_g_per_cm3": 2.437, "youngs_modulus_gpa": 80.28, "mean_coordination": 4.108, "mean_bond_length_angstrom": 1.708, "formation_energy_ev_per_atom": -2.737, "static_dielectric_constant": 5.158, "refractive_index": 1.543, "tauc_gap_ev": 6.373, "bulk_modulus_gpa": 51.343, "shear_modulus_gpa": 32.387, "electronic_dielectric_constant": 2.349, "hse06_gap_between_levels_at_gamma_ev": 5.175, "failures": [], "structure_from_the_learned_potential": {"cubic_cell_side_angstrom": 11.237, "positions_angstrom": {"Mg": [[2.503, 1.211, 9.211], [8.366, 4.285, 4.561], [5.781, 6.343, 4.572], [8.784, 9.111, 9.453], [7.108, 7.727, 7.181], [7.732, 9.564, 1.609]], "N": [[10.422, 4.538, 10.059], [3.364, 4.02, 5.202], [9.857, 5.494, 3.806], [7.6, 3.479, 6.225], [0.601, 5.068, 5.714], [7.668, 10.715, 3.38]], "O": [[5.176, 3.556, 3.188], [1.737, 0.089, 7.56], [10.854, 11.091, 0.733], [6.28, 1.378, 10.283], [9.838, 2.013, 10.844], [0.875, 2.883, 0.556], [11.223, 9.545, 7.189], [3.845, 9.235, 0.941], [6.566, 1.523, 2.005], [8.286, 11.217, 0.34], [0.419, 3.715, 3.164], [3.183, 2.059, 6.979], [9.244, 1.448, 2.163], [2.768, 3.848, 2.267], [3.223, 7.474, 8.629], [0.703, 2.41, 9.215], [4.266, 9.194, 6.895], [4.75, 2.737, 0.752], [4.1, 5.857, 3.399], [0.702, 5.302, 1.044], [1.517, 6.044, 10.002], [1.275, 9.165, 0.717], [8.992, 7.854, 2.316], [9.137, 9.751, 5.481], [6.608, 5.995, 6.416], [0.545, 2.1, 6.54], [4.067, 1.275, 2.937], [4.3, 10.504, 4.587], [4.163, 9.681, 9.507], [5.212, 3.963, 7.36], [2.54, 5.085, 7.637], [2.767, 6.677, 5.559], [1.357, 10.908, 9.842], [0.777, 6.936, 7.726], [7.705, 4.692, 8.609], [5.882, 7.901, 8.571], [7.779, 2.25, 4.092], [6.083, 10.195, 0.113], [9.69, 3.009, 8.029], [1.547, 6.005, 3.502], [7.616, 10.576, 9.124], [2.191, 0.789, 4.861], [10.424, 7.48, 5.794], [3.887, 2.456, 9.502], [2.349, 10.653, 2.662], [3.926, 0.434, 11.067], [9.819, 5.586, 7.532], [7.348, 5.878, 3.604], [7.452, 0.519, 5.938], [8.25, 8.397, 11.212], [10.746, 9.573, 9.719], [5.383, 2.06, 5.563], [10.477, 7.096, 11.095], [2.548, 8.144, 2.928], [6.549, 9.27, 5.566], [4.593, 7.915, 4.516], [8.625, 5.792, 1.228], [10.484, 0.519, 8.263], [8.858, 8.357, 7.683]], "Si": [[1.918, 1.218, 6.38], [2.306, 5.164, 6.018], [2.071, 6.388, 8.522], [6.766, 4.547, 7.198], [4.333, 3.047, 6.332], [0.361, 10.559, 8.404], [3.744, 4.259, 3.506], [8.727, 6.244, 2.857], [9.093, 7.265, 0.707], [2.93, 6.942, 3.937], [0.436, 10.124, 10.966], [4.479, 10.143, 11.01], [0.153, 5.777, 10.831], [2.483, 9.282, 1.819], [4.452, 8.512, 8.39], [11.085, 2.999, 10.522], [9.342, 4.491, 8.616], [7.037, 2.06, 5.591], [3.246, 0.182, 3.773], [0.234, 5.141, 4.009], [1.221, 3.941, 1.776], [11.009, 6.24, 6.659], [7.832, 1.092, 2.928], [7.061, 11.21, 10.426], [5.148, 2.244, 2.224], [4.871, 9.233, 5.399], [9.602, 0.871, 0.71], [4.75, 1.846, 10.645], [7.714, 10.399, 5.044], [9.913, 8.826, 6.556], [10.927, 2.023, 7.921]]}}, "structure_relaxed_by_dft": {"cubic_cell_side_angstrom": 11.169, "positions_angstrom": {"Mg": [[2.489, 1.22, 9.055], [8.292, 4.231, 4.545], [5.74, 6.305, 4.55], [8.736, 9.044, 9.382], [7.042, 7.684, 7.136], [7.637, 9.514, 1.567]], "N": [[10.375, 4.525, 9.991], [3.367, 4.012, 5.189], [9.801, 5.405, 3.791], [7.535, 3.447, 6.226], [0.606, 4.986, 5.717], [7.603, 10.644, 3.346]], "O": [[5.189, 3.56, 3.201], [1.701, 0.084, 7.455], [10.832, 11.027, 0.72], [6.25, 1.382, 10.207], [9.788, 2.008, 10.772], [0.912, 2.856, 0.521], [0.012, 9.447, 7.113], [3.847, 9.158, 0.943], [6.569, 1.548, 1.958], [8.264, 11.148, 0.332], [0.447, 3.628, 3.163], [3.091, 2.074, 6.954], [9.228, 1.438, 2.171], [2.782, 3.812, 2.251], [3.153, 7.516, 8.593], [0.689, 2.381, 9.108], [4.219, 9.199, 6.85], [4.773, 2.813, 0.728], [4.082, 5.839, 3.376], [0.67, 5.257, 1.083], [1.562, 6.001, 10.006], [1.285, 9.075, 0.682], [8.957, 7.793, 2.314], [9.098, 9.671, 5.42], [6.532, 5.958, 6.382], [0.451, 2.071, 6.441], [4.077, 1.301, 2.881], [4.282, 10.469, 4.527], [4.143, 9.718, 9.448], [5.156, 3.925, 7.366], [2.562, 5.074, 7.628], [2.735, 6.661, 5.556], [1.374, 10.841, 9.745], [0.721, 6.844, 7.747], [7.615, 4.688, 8.608], [5.827, 7.887, 8.529], [7.726, 2.225, 4.092], [6.08, 10.135, 0.114], [9.568, 2.965, 8.028], [1.552, 5.925, 3.511], [7.598, 10.524, 9.036], [2.18, 0.843, 4.776], [10.38, 7.396, 5.735], [3.853, 2.434, 9.44], [2.337, 10.613, 2.603], [3.936, 0.467, 11.111], [9.695, 5.522, 7.457], [7.295, 5.841, 3.583], [7.407, 0.485, 5.92], [8.182, 8.335, 11.137], [10.688, 9.499, 9.642], [5.325, 2.01, 5.57], [10.433, 7.079, 11.029], [2.485, 8.1, 2.927], [6.507, 9.187, 5.518], [4.541, 7.88, 4.482], [8.598, 5.733, 1.21], [10.386, 0.478, 8.189], [8.804, 8.276, 7.622]], "Si": [[1.852, 1.232, 6.292], [2.303, 5.141, 6.013], [2.063, 6.364, 8.512], [6.698, 4.522, 7.19], [4.288, 3.023, 6.324], [0.362, 10.475, 8.32], [3.739, 4.242, 3.495], [8.688, 6.177, 2.845], [9.046, 7.221, 0.707], [2.907, 6.911, 3.93], [0.46, 10.055, 10.874], [4.47, 10.112, 10.972], [0.168, 5.748, 10.791], [2.469, 9.217, 1.8], [4.404, 8.524, 8.349], [11.039, 2.982, 10.434], [9.25, 4.463, 8.588], [6.98, 2.026, 5.593], [3.237, 0.219, 3.703], [0.239, 5.051, 4.011], [1.231, 3.889, 1.77], [10.928, 6.16, 6.632], [7.801, 1.087, 2.911], [7.046, 11.157, 10.341], [5.161, 2.283, 2.189], [4.828, 9.202, 5.358], [9.576, 0.869, 0.712], [4.727, 1.864, 10.594], [7.671, 10.317, 5.001], [9.864, 8.738, 6.493], [10.803, 1.987, 7.847]]}}, "run_times": ["melt and quench on the learned potential PET-MAD-S 1.6 (with VASP's single points, to correct its pressure), 6 runs (100 to 103 atoms): 6,845 to 7,986 s each on 4 vCPUs (AMD EPYC).", "r²SCAN+rVV10 relaxation in VASP, 6 runs (100 to 103 atoms): 345 to 560 s each on 16 vCPUs (AMD EPYC, Intel Xeon).", "r²SCAN response to a field in VASP, 4 runs (100 to 102 atoms): 684 to 1,653 s each on 16 vCPUs (AMD EPYC, Intel Xeon).", "r²SCAN response to a field in VASP (again, by damped steps, as the Born charges had missed their sum rule), 2 runs (100 to 102 atoms): 1,769 to 2,716 s each on 16 vCPUs (AMD EPYC).", "r²SCAN+rVV10 force constants in VASP, 4 runs (100 to 102 atoms): 517 to 997 s each on 16 vCPUs (AMD EPYC, Intel Xeon).", "r²SCAN+rVV10 elastic constants in VASP, 6 runs (100 to 103 atoms): 664 to 1,055 s each on 16 vCPUs (AMD EPYC, Intel Xeon).", "HSE06 levels in VASP, 4 runs (100 to 102 atoms): 113 to 220 s each on 16 vCPUs (AMD EPYC).", "r²SCAN optical spectrum in VASP, 4 runs (100 to 102 atoms): 343 to 937 s each on 16 vCPUs (Intel Xeon)."]}